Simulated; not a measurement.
{"formula": "SrCoNiSi2", "space_group": "I-4m2", "property": "altermagnetism and spin splitting", "method": {"name": "r²SCAN", "program": "dft", "known_error": "Its classing of a given order agreed with a second analysis for all 137 antiferromagnets in our tests, so it is as sure as the calculated order and structure."}, "notes": ["The remaining notes are on the crystal's structure and ground state.", "r²SCAN puts the magnetic metals Cr, Fe and Co too low in energy beside many of their compounds, so one that has been made can seem unstable, most of all where that element is among its competing phases.", "r²SCAN can give a metal moments that are too large, or that the real one lacks, and can choose the wrong order."], "values": {"is_altermagnet": false, "largest_spin_moment_within_a_sphere_μB": 0.99}, "structure": {"cell": {"a": 4.015, "c": 10.377}, "sites": [["Sr", "2a", 0, 0, 0], ["Co", "2c", 0, 0.5, 0.25], ["Ni", "2d", 0, 0.5, 0.75], ["Si", "4e", 0, 0, 0.3545]], "relaxed_in": "r²SCAN", "starting_structure": "a calculated one from the Alexandria database"}, "ground_state": {"method": "r²SCAN", "program": "dft", "energy_above_hull_meV_per_atom": 15, "magnetic_order": "antiferromagnetic"}, "notes_on_the_results": {"notes": ["In the calculated order, spins are parallel out to 5.68 Å, and opposed in all of the Co–Co pairs at 5.91 Å and in none at 8.03 Å. The real crystal's pattern can be another.", "It isn't an altermagnet, since a translation takes one spin's atoms to the other's, which makes the two spins' bands the same at every k-point. None of the orders that were searched is one."]}}